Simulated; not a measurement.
{"formula": "GdInO3", "space_group": "P6_3cm", "property": "pair of antisites", "of": {"defect": "Gd and In on each other's sites", "charge": 0}, "method": {"name": "r²SCAN supercell, relaxed in a fixed cell", "program": "dft", "known_error": "It wasn't checked against measurement; in seven tests a larger cell changed it by up to 0.34 eV, and may change it by more where the two atoms aren't neighbours or leave their sites."}, "notes": ["Two nearby atoms of unlike elements, from among Gd and In, were exchanged in a ferrimagnetic supercell of 90 atoms that repeats every 11.0 Å, and all atoms were relaxed in the fixed cell.", "Only the neutral defect was calculated, though in a crystal with a gap a charged one may cost less.", "An element's sites are numbered in the order in which the structure lists them.", "The remaining notes are on the crystal's structure and ground state.", "The gap of an oxide of Zn, Cd, In or tetravalent Sn in r²SCAN is often half the real one.", "r²SCAN can choose the wrong magnetic order, or give one to a crystal that really has none."], "caution": "The crystal's structure or ground state is in some doubt; see the notes after the results.", "values": {"energy_to_exchange_two_nearby_atoms_eV": 1.12}, "structure": {"cell": {"a": 6.358, "c": 12.344}, "sites": [["Gd", "2a", 0, 0, 0], ["Gd", "4b", "1/3", "2/3", 0.0363], ["In", "6c", 0.3335, 0, 0.2708], ["O", "2a", 0, 0, 0.3], ["O", "4b", "1/3", "2/3", 0.2452], ["O", "6c", 0.3065, 0, 0.101], ["O", "6c", 0.3611, 0, 0.4392]], "relaxed_in": "r²SCAN", "starting_structure": "a measured one from the Crystallography Open Database"}, "ground_state": {"method": "r²SCAN", "program": "dft", "energy_above_hull_meV_per_atom": 0, "magnetic_order": "ferrimagnetic", "kind_of_order_is_decided_in_this_method": false}, "notes_on_the_results": {"notes": ["The cheapest pair is Gd2–In (3.59 Å), whose exchange takes 1.12 eV.", "The mean distance to the atoms that were nearest to each site goes from 2.39 to 2.38 Å with In on Gd2's site (7 O, which end at 2.21 to 3.28 Å) and from 2.12 to 2.21 Å with Gd on In's site (5 O). The only distance that shortens by 0.4 Å or more, to under 3.6 Å, is Gd–O, from 3.59 to 3.00 Å.", "The exchanged atoms' moments: Gd +6.8 μB, against +6.9 on its own site. Each is counted in a sphere whose size follows the atom's shortest bond, so part of a change can come from that. The crystal's gap in r²SCAN is 2.41 eV, and the swap leaves no level deep in it, and no free electrons or holes. Its filled levels lie up to about 0.1 eV above the valence band.", "A learned potential (PET-OMat) gave DFT its first guesses, and found no other low minimum by pushing the atoms around this pair, leaving aside any in which it goes back. Also relaxed: Gd2–In (3.90 Å), at the same energy; Gd1–In (3.96 Å), 0.16 eV higher; Gd1–In (3.54 Å), 0.21 eV higher.", "The remaining notes are on the crystal's structure and ground state.", "Learned potentials relaxed some other structures of this formula and put them higher, and DFT didn't calculate them, so one may still be lower.", "The magnetic order is undecided, since the lowest states are too close to rank with confidence.", "The gap depends on the order: in r²SCAN and on the same k-points, another state, with opposed spins and no net moment, has a gap that is 0.12 eV wider."]}, "run_times": {"this_property": ["The learned potential PET-OMat, relaxations of a supercell with an antisite pair (90 atoms, 4 defect positions): 38 s on 16 vCPUs (Intel Xeon).", "r²SCAN relaxation in a fixed cell, 5 runs (90 atoms, 2×2×2 k-mesh, spin-polarised): from 82 s (4 steps) to 2.1 min (5 steps) on 16 vCPUs (AMD EPYC), summing to 8.5 min.", "r²SCAN single point, 7 runs (spin-polarised): from 26 s (30 atoms, 81 k-points) to 4.4 min (90 atoms, 3×3×3 k-mesh) on 16 vCPUs (AMD EPYC), summing to 13 min.", "r²SCAN single point (30 atoms, 24 k-points, spin-polarised): 42 s on 4 vCPUs (AMD EPYC).", "Together these used 6.0 vCPU-hours.", "Its runs, timed or not, include those on the perfect crystal."]}}